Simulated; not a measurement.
{"fragment": "CH3I", "formula": "CH3I", "face": "Ni(111)", "about": "Part of a network of reactions for the thermal atomic layer deposition of Ni on itself. The slab was cut from the crystal at rev-vdW-DF2's lattice (a = 3.497 Å), and is 6.1 Å thick, with its lowest 50% of atoms held. It's a magnet in rev-vdW-DF2, with up to 0.7 μB on an atom, and the learned potentials that proposed its structures take no spin. In rev-vdW-DF2's tests of this slab with Cl, CO and an adatom, a finer k-mesh than the energies' moved an energy of adsorption by up to 0.01 eV (0.8%), a wider cell (where the site was the same) by 0.007 eV (0.4%), and more held layers by 0.01 eV (0.6%), where the percentages are of those energies' mean size. r²SCAN+rVV10 makes the clean slab a stronger magnet than rev-vdW-DF2 does (0.81 μB an atom against 0.65), and can stand apart on it: counted from CH₄ and H₂, it puts a C atom 0.48 eV higher, against at most 0.13 on the pure metals without spin.", "method": "Plane-wave PAW DFT. rev-vdW-DF2 made the structures and vibrations, from starts that learned potentials proposed, and r²SCAN+rVV10, optB88-vdW and RPBE are single points on those structures. optB88-vdW is close kin to rev-vdW-DF2, so their agreement shows little, and RPBE has no dispersion, so it binds large fragments too weakly. A star marks what is adsorbed. Each fragment is alone in its cell on a clean face, where a film that grows is crowded and rough. Energies are electronic, with no zero-point energy unless they say so. The slab is Ni64, with its lowest 32 atoms held, in a cell of 0.85 nm² by 22.5 Å, with a dipole correction. Its k-mesh is 2×2 shifted for structures and 3×3 shifted for energies, which are extrapolated from a Gaussian smearing of 0.2 eV. Each energy had a search for lower electronic states. rev-vdW-DF2's also tested for a magnet, and the other methods have spin only where it found one. Free molecules and solids were relaxed in rev-vdW-DF2 too, in cells and meshes of their own, and each method has one cutoff for them and the slab. Atoms count as bonded within 1.22 times the sum of their covalent radii plus 0.1 Å, and hollows of different stacking aren't told apart. Wavenumbers are with the slab held still, so by the reduced mass the stretch of a bond to one of its atoms is too low, by up to about half where that atom is much the lighter.", "search": "The learned potential PET-MAD relaxed 40 starts, which were made by docking it at random sites. It then tried 16 changes to the lowest. Another learned potential relaxed 96 more starts. DFT relaxed 3 of the proposed structures.", "known_errors": ["Against 9 binding energies of H, O and small molecules on Ru, Rh and Ir, derived from measurements, the mean absolute error was 0.33 eV (29% of the mean size) in rev-vdW-DF2, 0.49 (43%) in r²SCAN+rVV10, 0.33 (29%) in optB88-vdW and 0.29 (25%) in RPBE. In rev-vdW-DF2, all of them were too strong. RPBE's error is mostly that of NH₃ and two alkanes, which it binds too weakly or not at all. In rev-vdW-DF2, 7 differences between them of over 0.2 eV (0.61 on average) were 25% off, and 100% had the right sign. So rev-vdW-DF2 missed our pass mark (0.2 eV and 25%, with differences under 50% off and 85% right in sign). Trends between faces are barely tested. No measured case had a halogen, a precursor or a large ligand, or was on Mo or a compound.", "A random 75 early fragments were searched again, about three times as hard and from another seed. In rev-vdW-DF2 that found a state over 0.1 eV lower (3% of a mean formation energy) in 6 of them, by at most 0.8 eV. The larger ones among them had had about 50 to 65 starts on PET-MAD, where later ones have 112."], "adsorption_energy_eV": {"reaction": "CH3I(g) → CH3I*", "rev-vdW-DF2": -0.97, "r²SCAN+rVV10": -1.04, "optB88-vdW": -0.96, "RPBE": -0.16, "range": "0.88 eV, 112% of their mean size (0.08 eV without RPBE)", "signs": "agree"}, "formation_energy_eV": {"reaction": "CH4(g) + HI(g) → CH3I* + H2(g)", "rev-vdW-DF2": -0.31, "r²SCAN+rVV10": -0.31, "optB88-vdW": -0.33, "RPBE": 0.57, "range": "0.90 eV, 237% of their mean size (0.02 eV without RPBE)", "signs": "differ, but only by RPBE's"}, "desorption": {"about": "Whole, by detailed balance with an ideal gas, assuming that every collision sticks with no barrier, on 15 sites a nm². It may react sooner. The adsorbate's atoms vibrate harmonically on a rigid slab, with imaginary modes and those under 50 cm⁻¹ raised to that, which understates the entropy of what is loosely bound.", "°C": [200, 300, 400], "rev-vdW-DF2_zero_point_change_on_adsorbing_eV": 0.0, "free_energy_of_adsorption_at_10_Pa_eV": {"rev-vdW-DF2": [0.13, 0.35, 0.56], "r²SCAN+rVV10": [0.06, 0.27, 0.49], "optB88-vdW": [0.14, 0.36, 0.57]}, "log10_rate_constant_per_s": {"rev-vdW-DF2": [5.2, 6.9, 8.0], "r²SCAN+rVV10": [4.4, 6.2, 7.4], "optB88-vdW": [5.3, 6.9, 8.0], "range": [0.9, 0.7, 0.6]}, "unbound_at_this_structure_or_too_weakly_bound_for_a_rate_in": ["RPBE"]}, "in_rev-vdW-DF2": {"bonded": "I to 3 Ni", "bonds_to_the_slab_Å": {"I5–Ni(s)": [2.57, 2.57, 2.97]}, "own_bonds_Å": {"C1–H2": 1.09, "C1–H3": 1.09, "C1–H4": 1.09, "C1–I5": 2.23}, "bader_charge_e": 0.14, "bader_charges_e": {"C1": -0.18, "H2": 0.06, "H3": 0.04, "H4": 0.06, "I5": 0.16}, "work_function_eV": {"clean": 5.33, "with_it": 4.24}, "d_band_centre_of_the_bonded_atoms_when_clean_eV": -1.46, "moment_of_the_cell_μB": {"clean": 41.45, "with_it": 40.98}, "largest_move_of_a_slab_atom_Å": 0.07, "wavenumbers_cm-1": "30 39 54 74 96 116 400 795 805 1162 1384 1392 2968 3098 3103", "structure_Å": "C1 0.00 0.00 3.35; H2 0.96 0.45 3.09; H3 -0.11 -0.23 4.41; H4 -0.85 0.56 2.94; I5 -0.03 -1.96 2.28; Ni(s) -0.04 -3.84 -0.01; Ni(s) -1.30 -1.65 0.06; Ni(s) 1.23 -1.66 0.06"}, "run_times": ["a search for a fragment's poses with the learned potential PET-MAD (69 atoms): 192 s on 16 vCPUs (Intel Xeon).", "relaxations with a learned potential, and not DFT (69 atoms): 10 s on one shared H100.", "rev-vdW-DF2 relaxation of a slab, 4 runs (64 to 69 atoms): 78 to 337 s each on 16 vCPUs (AMD EPYC).", "rev-vdW-DF2 single point on a slab, with a search for lower electronic states, 3 runs (64 to 69 atoms): 145 to 182 s each on 16 vCPUs (AMD EPYC, Intel Xeon).", "r²SCAN+rVV10 single point on a slab, with a search for lower electronic states, 2 runs (64 to 69 atoms): 550 to 1,042 s each on 16 vCPUs (AMD EPYC, Intel Xeon).", "optB88-vdW single point on a slab, with a search for lower electronic states, 2 runs (64 to 69 atoms): 158 to 506 s each on 16 vCPUs (AMD EPYC, Intel Xeon).", "RPBE single point on a slab, with a search for lower electronic states, 2 runs (64 to 69 atoms): 124 to 316 s each on 16 vCPUs (AMD EPYC, Intel Xeon).", "rev-vdW-DF2 force constants of an adsorbate by finite differences in the DFT code (69 atoms): 718 s on 16 vCPUs (AMD EPYC)."]}